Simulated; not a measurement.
{"material": "Os(0001) on GaN(10−10) (wurtzite structure)", "family": "metal films on covalent crystals", "design": {"metal": "Os(0001)", "substrate": "GaN(10-10)"}, "interface": "Os(0001) on GaN(10−10) (wurtzite structure)", "metal_structure": "hcp", "model": "A clean film on a clean face, at 0 K. It is strained to a common cell with at least six of its atoms to a layer, and never to a smaller one or a multiple of that, even where the two lattices match, so it usually meets the face at many different sites. The work of adhesion is the work to part them, or twice the metal's surface energy if that is less. The contact angle follows from it by the Young–Dupré equation.", "method": "r²SCAN+rVV10 with PAW at 450 eV, in the DFT code. The learned potential PET-MAD searched for the face's reconstruction and the film's placing, and DFT relaxed the lowest that it found, with the ceramic's lower half held and the film's outer layers rigid. There is no dipole correction. Each material's crystal and surface energy, and an insulator's band edges, were calculated once beforehand, and aren't among this design's timed runs.", "check_against_measurements": {"summary": "This method failed its check. The work of adhesion was compared with published wetting, mostly read at second hand. Nearly all is of liquid drops, whose works were divided by 0.78, the median ratio of the liquids' measured tensions to the calculated surface energies. On 27 pairs, changes were 0.65 J/m² off, where 0.45 was allowed and predicting none gives 0.61, and the values were 0.7 J/m² too high on average, perhaps because the measured faces were oxidised. Changes of metal on one crystal were 0.44 off, against 0.70, and changes of crystal 0.92, against 0.36. The angle was not scored, and the height and the barrier are unchecked. Only six of the listed crystals were compared, and no film of Sb, Bi or a compound.", "properties": {}}, "work_of_adhesion_J_per_m2": 2.5, "work_to_part_J_per_m2": 2.5, "work_to_part_before_sides_relax_J_per_m2": 3.51, "work_to_part_by_PET_MAD_J_per_m2": 1.91, "given_back_as_sides_relax_J_per_m2": {"film": 0.18, "ceramic": 0.83}, "contact_angle_degrees": 108, "metal_surface_energy_J_per_m2": 3.64, "ceramic_surface_energy_mean_of_both_faces_J_per_m2": 2.07, "first_layer_above_highest_ceramic_atom_angstrom": 1.96, "first_layer_to_nearest_ceramic_atom": {"Os–Ga": {"least_angstrom": 2.44, "mean_angstrom": 2.78, "film_atoms": 15, "film_atoms_near_the_least": 8, "near_means_within_angstrom": 0.35}, "Os–N": {"least_angstrom": 2.16, "mean_angstrom": 2.72, "film_atoms": 15, "film_atoms_near_the_least": 7, "near_means_within_angstrom": 0.35}}, "in_the_top_angstrom_of_a_cell_of_the_bare_face": "2 N and 2 Ga", "area_angstrom2": 98.6, "film_principal_strains": [0.0225, -0.0045], "angle_as_laid_between_film_shortest_in_plane_bond_and_face_shortest_repeat_degrees": 22.2, "k_mesh": [3, 2, 1], "electron_barrier_with_HSE06_edges_eV": 1.5, "ceramic_HSE06_gap_on_its_mesh_eV": 3.25, "barrier_range_over_the_middle_atoms_eV": 0.57, "barrier_definition": "The bulk's HSE06 conduction edge, lined up on the electrostatic potential at the slab's middle atoms, less the slab's r²SCAN+rVV10 Fermi level. The range is the span of those atoms' line-ups. That span is between single sites of a thin, relaxed slab, and isn't the mean's error. In 173 test designs the innermost atoms alone moved the mean by at most about 0.25 eV.", "bulk_HSE06_and_r2SCAN_edges_seconds_on_16_CPUs": 12, "structure_relaxed_by_PET_MAD": {"cell_angstrom": [[6.352, 5.173, 0.0], [-6.352, 10.345, 0.0], [0.0, 0.0, 26.076]], "elements": ["Ga", "Ga", "Ga", "Ga", "Ga", "Ga", "N", "N", "N", "N", "N", "N", "Ga", "Ga", "Ga", "Ga", "Ga", "Ga", "N", "N", "N", "N", "N", "N", "Ga", "Ga", "Ga", "Ga", "Ga", "Ga", "N", "N", "N", "N", "N", "N", "Ga", "Ga", "Ga", "Ga", "Ga", "Ga", "N", "N", "N", "N", "N", "N", "Ga", "Ga", "Ga", "Ga", "Ga", "Ga", "N", "N", "N", "N", "N", "N", "Ga", "Ga", "Ga", "Ga", "Ga", "Ga", "N", "N", "N", "N", "N", "N", "Os", "Os", "Os", "Os", "Os", "Os", "Os", "Os", "Os", "Os", "Os", "Os", "Os", "Os", "Os", "Os", "Os", "Os", "Os", "Os", "Os", "Os", "Os", "Os", "Os", "Os", "Os", "Os", "Os", "Os", "Os", "Os", "Os", "Os", "Os", "Os", "Os", "Os", "Os", "Os", "Os", "Os", "Os", "Os", "Os", "Os", "Os", "Os", "Os", "Os", "Os", "Os", "Os", "Os", "Os", "Os", "Os", "Os", "Os", "Os"], "positions_angstrom": [[-3.177, 5.331, 5.717], [-3.177, 10.504, 5.717], [-0.001, 0.158, 5.717], [-0.001, 5.331, 5.717], [-0.001, 10.504, 5.717], [3.175, 5.331, 5.717], [-3.178, 7.125, 5.5], [-3.178, 12.298, 5.5], [-0.002, 1.953, 5.5], [-0.002, 7.125, 5.5], [-0.002, 12.298, 5.5], [3.175, 7.125, 5.5], [-1.59, 7.743, 6.298], [-1.59, 12.916, 6.298], [1.586, 2.57, 6.298], [1.586, 7.743, 6.298], [1.586, 12.916, 6.298], [4.763, 7.743, 6.298], [-1.589, 9.685, 6.34], [4.763, 4.512, 6.34], [1.587, 4.512, 6.34], [1.587, 9.685, 6.34], [-4.765, 9.685, 6.34], [-1.589, 4.512, 6.34], [-1.588, 5.181, 8.232], [-1.588, 10.354, 8.232], [-4.764, 10.354, 8.232], [1.588, 5.181, 8.232], [1.588, 10.354, 8.232], [4.764, 5.181, 8.232], [-1.588, 7.13, 8.232], [-1.588, 12.303, 8.232], [1.588, 1.957, 8.232], [1.588, 7.13, 8.232], [1.588, 12.303, 8.232], [4.764, 7.13, 8.232], [-3.178, 7.737, 9.113], [3.174, 2.597, 9.079], [0.001, 2.587, 9.097], [0.001, 7.761, 9.103], [0.006, 12.926, 9.108], [3.175, 7.761, 9.108], [-3.178, 9.695, 9.125], [3.163, 4.542, 9.147], [0.011, 4.531, 9.147], [0.002, 9.719, 9.146], [-0.005, 14.881, 9.156], [3.178, 9.713, 9.172], [3.187, 10.307, 11.082], [-3.139, 10.358, 10.972], [-0.035, 15.525, 11.031], [0.004, 5.155, 11.029], [0.018, 10.353, 11.032], [3.142, 5.173, 11.023], [-3.199, 7.094, 10.952], [-3.161, 12.301, 10.887], [0.003, 1.944, 10.934], [-0.01, 7.09, 10.912], [0.027, 12.321, 10.966], [3.182, 7.108, 10.934], [-1.599, 7.755, 11.839], [-1.591, 12.959, 11.836], [1.61, 2.333, 11.881], [1.581, 7.641, 11.861], [-4.754, 7.8, 11.899], [-1.58, 2.534, 11.874], [-1.586, 9.711, 11.888], [4.7, 4.578, 11.949], [1.581, 4.686, 12.153], [1.549, 9.596, 11.971], [-4.737, 9.831, 11.961], [-1.518, 4.472, 11.947], [-2.87, 18.041, 14.197], [-3.312, 20.899, 14.215], [0.511, 11.608, 14.192], [0.085, 14.276, 14.227], [-0.33, 17.121, 14.163], [-0.89, 19.866, 14.081], [-1.155, 22.591, 14.207], [2.697, 13.223, 14.221], [2.134, 15.923, 14.016], [1.772, 18.919, 14.068], [1.384, 21.474, 14.014], [-5.379, 19.265, 14.085], [4.757, 15.026, 14.031], [4.306, 17.716, 14.222], [-2.303, 15.302, 14.102], [-1.877, 16.828, 16.238], [-2.314, 19.594, 16.247], [-4.868, 20.651, 16.261], [1.082, 13.052, 16.277], [0.671, 15.814, 16.246], [0.232, 18.604, 16.205], [-0.164, 21.286, 16.228], [-2.713, 22.349, 16.285], [3.202, 14.812, 16.223], [2.713, 17.526, 16.232], [2.369, 20.32, 16.228], [-4.474, 17.875, 16.222], [-0.613, 24.124, 16.216], [5.301, 16.471, 16.259], [-1.476, 14.082, 16.26], [-2.872, 18.111, 18.421], [-3.295, 20.87, 18.421], [0.516, 11.559, 18.421], [0.093, 14.318, 18.421], [-0.33, 17.076, 18.421], [-0.754, 19.835, 18.421], [-1.178, 22.594, 18.421], [2.634, 13.283, 18.421], [2.21, 16.042, 18.421], [1.787, 18.801, 18.421], [1.364, 21.559, 18.421], [-5.412, 19.146, 18.421], [4.751, 15.007, 18.421], [4.328, 17.766, 18.421], [-2.448, 15.352, 18.421], [-1.883, 16.846, 20.576], [-2.307, 19.605, 20.576], [-4.848, 20.64, 20.576], [1.081, 13.053, 20.576], [0.658, 15.812, 20.576], [0.234, 18.571, 20.576], [-0.189, 21.33, 20.576], [-2.73, 22.364, 20.576], [3.199, 14.777, 20.576], [2.775, 17.536, 20.576], [2.352, 20.295, 20.576], [-4.424, 17.881, 20.576], [-0.613, 24.088, 20.576], [5.316, 16.502, 20.576], [-1.46, 14.088, 20.576]]}, "structure_relaxed_by_DFT": {"cell_angstrom": [[6.352, 5.173, 0.0], [-6.352, 10.345, 0.0], [0.0, 0.0, 26.076]], "elements": ["Ga", "Ga", "Ga", "Ga", "Ga", "Ga", "N", "N", "N", "N", "N", "N", "Ga", "Ga", "Ga", "Ga", "Ga", "Ga", "N", "N", "N", "N", "N", "N", "Ga", "Ga", "Ga", "Ga", "Ga", "Ga", "N", "N", "N", "N", "N", "N", "Ga", "Ga", "Ga", "Ga", "Ga", "Ga", "N", "N", "N", "N", "N", "N", "Ga", "Ga", "Ga", "Ga", "Ga", "Ga", "N", "N", "N", "N", "N", "N", "Ga", "Ga", "Ga", "Ga", "Ga", "Ga", "N", "N", "N", "N", "N", "N", "Os", "Os", "Os", "Os", "Os", "Os", "Os", "Os", "Os", "Os", "Os", "Os", "Os", "Os", "Os", "Os", "Os", "Os", "Os", "Os", "Os", "Os", "Os", "Os", "Os", "Os", "Os", "Os", "Os", "Os", "Os", "Os", "Os", "Os", "Os", "Os", "Os", "Os", "Os", "Os", "Os", "Os", "Os", "Os", "Os", "Os", "Os", "Os", "Os", "Os", "Os", "Os", "Os", "Os", "Os", "Os", "Os", "Os", "Os", "Os"], "positions_angstrom": [[-3.177, 5.331, 5.717], [-3.177, 10.504, 5.717], [-0.001, 0.158, 5.717], [-0.001, 5.331, 5.717], [-0.001, 10.504, 5.717], [3.175, 5.331, 5.717], [-3.178, 7.125, 5.5], [-3.178, 12.298, 5.5], [-0.002, 1.953, 5.5], [-0.002, 7.125, 5.5], [-0.002, 12.298, 5.5], [3.175, 7.125, 5.5], [-1.59, 7.743, 6.298], [-1.59, 12.916, 6.298], [1.586, 2.57, 6.298], [1.586, 7.743, 6.298], [1.586, 12.916, 6.298], [4.763, 7.743, 6.298], [-1.589, 9.685, 6.34], [4.763, 4.512, 6.34], [1.587, 4.512, 6.34], [1.587, 9.685, 6.34], [-4.765, 9.685, 6.34], [-1.589, 4.512, 6.34], [-1.588, 5.181, 8.232], [-1.588, 10.354, 8.232], [-4.764, 10.354, 8.232], [1.588, 5.181, 8.232], [1.588, 10.354, 8.232], [4.764, 5.181, 8.232], [-1.588, 7.13, 8.232], [-1.588, 12.303, 8.232], [1.588, 1.957, 8.232], [1.588, 7.13, 8.232], [1.588, 12.303, 8.232], [4.764, 7.13, 8.232], [-3.178, 7.733, 9.11], [3.172, 2.593, 9.08], [0.001, 2.585, 9.1], [0.004, 7.758, 9.102], [0.006, 12.921, 9.104], [3.174, 7.759, 9.109], [-3.178, 9.69, 9.112], [3.166, 4.539, 9.144], [0.012, 4.528, 9.141], [0.004, 9.716, 9.14], [-0.004, 14.876, 9.147], [3.177, 9.712, 9.173], [3.195, 10.317, 11.08], [-3.133, 10.344, 10.959], [-0.039, 15.519, 11.012], [0.015, 5.161, 11.021], [0.016, 10.351, 11.024], [3.15, 5.169, 11.024], [-3.195, 7.096, 10.935], [-3.169, 12.287, 10.875], [0.002, 1.935, 10.929], [0.018, 7.092, 10.901], [0.025, 12.312, 10.947], [3.188, 7.1, 10.924], [-1.581, 7.745, 11.831], [-1.599, 12.938, 11.829], [1.614, 2.279, 11.9], [1.598, 7.636, 11.879], [-4.759, 7.778, 11.89], [-1.575, 2.539, 11.883], [-1.582, 9.701, 11.861], [4.715, 4.562, 11.939], [1.585, 4.68, 12.157], [1.554, 9.609, 11.985], [-4.74, 9.82, 11.946], [-1.514, 4.481, 11.928], [-2.872, 18.047, 14.165], [-3.338, 20.883, 14.176], [0.504, 11.612, 14.17], [0.058, 14.312, 14.179], [-0.378, 17.133, 14.142], [-0.894, 19.892, 14.065], [-1.193, 22.604, 14.182], [2.653, 13.243, 14.201], [2.134, 15.935, 14.001], [1.734, 18.929, 14.057], [1.381, 21.469, 13.995], [-5.403, 19.276, 14.076], [4.739, 15.023, 14.014], [4.317, 17.71, 14.198], [-2.342, 15.304, 14.083], [-1.908, 16.846, 16.207], [-2.33, 19.601, 16.214], [-4.885, 20.645, 16.222], [1.056, 13.058, 16.221], [0.646, 15.826, 16.212], [0.206, 18.59, 16.196], [-0.196, 21.316, 16.214], [-2.739, 22.365, 16.23], [3.181, 14.812, 16.212], [2.716, 17.535, 16.198], [2.344, 20.317, 16.211], [-4.482, 17.878, 16.194], [-0.636, 24.103, 16.201], [5.274, 16.487, 16.237], [-1.503, 14.081, 16.214], [-2.888, 18.114, 18.337], [-3.312, 20.872, 18.337], [0.5, 11.561, 18.337], [0.076, 14.32, 18.337], [-0.347, 17.079, 18.337], [-0.771, 19.838, 18.337], [-1.194, 22.596, 18.337], [2.617, 13.286, 18.337], [2.194, 16.044, 18.337], [1.77, 18.803, 18.337], [1.347, 21.562, 18.337], [-5.429, 19.148, 18.337], [4.735, 15.01, 18.337], [4.311, 17.769, 18.337], [-2.465, 15.355, 18.337], [-1.9, 16.849, 20.493], [-2.324, 19.608, 20.493], [-4.864, 20.642, 20.493], [1.064, 13.056, 20.493], [0.641, 15.814, 20.493], [0.218, 18.573, 20.493], [-0.206, 21.332, 20.493], [-2.747, 22.366, 20.493], [3.182, 14.78, 20.493], [2.758, 17.539, 20.493], [2.335, 20.298, 20.493], [-4.441, 17.884, 20.493], [-0.63, 24.091, 20.493], [5.299, 16.504, 20.493], [-1.476, 14.09, 20.493]]}, "notes_on_the_results": {"warnings": ["The ceramic's top, from which the height is taken, is at its highest N, and 0.32 Å above the bare face's. Of the atoms in its outer 1 Å, 4 of 12 N have risen by 0.10 to 0.32 Å, 6 of 12 Ga have risen by 0.22 to 0.29 Å and 1 of 12 N has sunk by 0.11 Å. The rest have kept their heights within 0.1 Å."]}, "run_times": ["search of a film's placings with PET-MAD (132 atoms): 62 s on 16 vCPUs (Intel Xeon).", "r²SCAN+rVV10 relaxation of a slab, 5 runs (60 to 132 atoms): 54 to 611 s each on 16 vCPUs (AMD EPYC, Intel Xeon).", "r²SCAN+rVV10 levels of a slab (132 atoms): 150 s on 16 vCPUs (Intel Xeon)."]}